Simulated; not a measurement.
{"formula": "YPd6Zn", "space_group": "P4/mmm", "property": "electric field gradients and quadrupole couplings", "method": {"name": "r²SCAN", "program": "our DFT code", "known_error": "In our tests on 74 crystals, 83 quadrupole couplings of various elements lay typically 10% from the measured ones, and within 25% four times in five, though small ones can be far off."}, "notes": ["The gradients are for atoms at rest. Vzz is the tensor's principal value of largest size. A coupling is the size of eQVzz/h, for the isotope's tabulated quadrupole moment Q (Stone, IAEA, INDC(NDS)-0833, 2021). A site's number counts its element's sites in the structure's order."], "caution": "Some of these results are doubtful; see the notes after them.", "values": {"sites": {"Y": {"Vzz_1e21_V_per_m2": -0.57, "asymmetry": 0.0}, "Pd1": {"Vzz_1e21_V_per_m2": -12.8, "asymmetry": 0.0, "isotope": "105Pd", "quadrupole_coupling_size_MHz": 204, "highest_NQR_line_MHz": 61.1}, "Pd2": {"Vzz_1e21_V_per_m2": null}, "Pd3": {"Vzz_1e21_V_per_m2": -5.24, "asymmetry": 0.42, "isotope": "105Pd", "quadrupole_coupling_size_MHz": 83.6, "highest_NQR_line_MHz": 24.3}, "Zn": {"Vzz_1e21_V_per_m2": -0.5, "asymmetry": 0.0, "Vzz_axis": "along c", "isotope": "67Zn", "quadrupole_coupling_size_MHz": 1.49, "highest_NQR_line_MHz": 0.447}}}, "structure": {"cell": {"a": 4.029, "c": 7.834}, "sites": [["Y", "1a", 0, 0, 0], ["Pd", "1c", 0.5, 0.5, 0], ["Pd", "1d", 0.5, 0.5, 0.5], ["Pd", "4i", 0, 0.5, 0.2671], ["Zn", "1b", 0, 0, 0.5]], "relaxed_in": "r²SCAN", "starting_structure": "a calculated one from the Alexandria database"}, "ground_state": {"method": "r²SCAN", "program": "our DFT code", "energy_above_hull_meV_per_atom": 38, "magnetic_order": "none"}, "notes_on_the_results": {"notes": ["In 10²¹ V/m², Vzz comes out as −0.23 (asymmetry 0.00) at Pd2. That isn't given as a value, since it changes much with the k-points.", "The gradient at Pd1 and Pd3 is what is left of large parts that cancel. In our repeats of gradients over 0.3 × 10²¹ V/m² that passed our other checks, our DFT code's and VASP's sizes differed by over a quarter at 3 of 36 sites of Pd and 12 of 55 of Pt.", "At Y, Pd1 and Pd3, a coarser mesh of k-points may change the gradient by up to a quarter, or by 0.04 × 10²¹ V/m² where it is small."]}, "run_times": {"this_property": ["Our DFT code, r²SCAN single point with electric field gradients (8 atoms, 3,150 k-points): 19 s on 16 vCPUs (AMD EPYC).", "Our DFT code, r²SCAN single point with electric field gradients (8 atoms, 1,440 k-points): 33 s on 4 vCPUs (AMD EPYC).", "Together these used 7.3 vCPU-minutes."]}}